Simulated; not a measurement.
{"material": "amorphous AlLaO₃ on 4H-SiC", "family": "amorphous insulators on GaN and silicon carbide", "design": {"channel": "4H-SiC", "host": "La", "guest": "Al", "share": 0.5, "nitrogen": 0}, "what": "one cell of amorphous AlLaO₃", "formula": "Al21La21O63", "method": "Quenched from the melt with the learned potential PET-MAD, which also gave the vibrations, and relaxed with its cell in r²SCAN (our DFT code). The gap with vibrations is from one snapshot, so its difference from the gap at rest is noisy. A gap is at Γ. It passes over one filled level for every 20 anions, and up to as many empty ones that are spread over fewer than ten atoms. The optical permittivity is from r²SCAN in VASP.", "check_against_measurements": {"summary": "Barriers for holes were compared with 18 photoemission values from three groups, mostly of simple oxides on GaN. A change of insulator within one group's values was 0.63 eV off, against 1.03 eV for predicting no change, but among the metal oxides alone it was hardly better than predicting no change. Barriers for electrons failed the same check (1.6 eV off, no better than no change), and oxynitrides, the interface's own dipole and the other properties are unchecked.", "properties": {"barrier for holes": {"bar": "missed, with an error in a change of 0.63 eV, where 0.5 was allowed and predicting no change gives 1.03", "least_change_taken_as_resolved": "0.65 eV"}}, "failed": {"barrier for electrons": "an error in a change of 1.63 eV, against a bar of 0.50 and 1.60 for predicting no change"}}, "caveats": ["The hybrid's gaps of these glasses can miss those of real films by about 2 eV either way. Silica's is 9.9 eV against a measured 8.9 (Afanas'ev and Stesmans, 2000), and MgO's barriers on GaN are 2.3 eV for holes and 0.1 for electrons, against a measured 1.2 and 2.8 (Supardan and colleagues, 2019)."], "caution": "Some of these results are doubtful; see the notes after them.", "quench_ps": 14.1, "partly_crystallised": false, "density_g_cm3": 4.745, "optical_permittivity_zz": 3.444, "gap_ev": {"r2scan": 4.089, "hse06": 5.112, "dielectric_dependent_pbe0": 6.223, "dielectric_dependent_pbe0_with_vibrations": 5.99}, "cations": {"Al": {"anions_around": 4.048, "median_bond_angstrom": 1.761}, "La": {"anions_around": 6.667, "median_bond_angstrom": 2.49}}, "largest_force_left_ev_angstrom": 0.033, "structure_from_learned_potential": {"lattice_angstrom": [[11.598, 0.0, 0.0], [0.0, 11.598, 0.0], [0.0, 0.0, 11.598]], "sites_fractional": [["O", 0.9738, 0.9786, 0.262], ["Al", 0.3738, 0.913, 0.5636], ["Al", 0.2954, 0.124, 0.7575], ["La", 0.5336, 0.8493, 0.329], ["Al", 0.4474, 0.6119, 0.8271], ["O", 0.1864, 0.2211, 0.4514], ["O", 0.5531, 0.1338, 0.9188], ["Al", 0.6629, 0.1922, 0.3375], ["O", 0.4243, 0.7535, 0.8726], ["O", 0.4514, 0.6112, 0.6775], ["Al", 0.1537, 0.7153, 0.5536], ["O", 0.9968, 0.0252, 0.0397], ["O", 0.2601, 0.8194, 0.5509], ["Al", 0.4697, 0.3162, 0.2096], ["O", 0.7802, 0.8971, 0.1433], ["O", 0.7642, 0.5042, 0.5191], ["O", 0.9467, 0.9834, 0.8129], ["O", 0.7771, 0.4746, 0.274], ["O", 0.7653, 0.6809, 0.0115], ["Al", 0.1143, 0.7425, 0.1243], ["O", 0.3528, 0.4047, 0.4929], ["O", 0.5791, 0.5421, 0.8798], ["Al", 0.2292, 0.2527, 0.3063], ["O", 0.7844, 0.0838, 0.9524], ["O", 0.6459, 0.0426, 0.3424], ["O", 0.3508, 0.505, 0.8828], ["O", 0.1107, 0.6149, 0.6579], ["La", 0.2224, 0.9229, 0.3184], ["O", 0.5885, 0.7286, 0.1637], ["O", 0.9736, 0.7821, 0.0732], ["O", 0.1849, 0.392, 0.2736], ["La", 0.6164, 0.5316, 0.1179], ["La", 0.3782, 0.7796, 0.0699], ["La", 0.3438, 0.5703, 0.3194], ["O", 0.5083, 0.8573, 0.6118], ["O", 0.3898, 0.9842, 0.4313], ["O", 0.6716, 0.6762, 0.681], ["O", 0.1521, 0.1355, 0.7222], ["La", 0.1891, 0.0755, 0.0442], ["O", 0.462, 0.9526, 0.1544], ["Al", 0.0482, 0.2393, 0.7525], ["La", 0.9795, 0.1671, 0.3484], ["O", 0.9697, 0.3527, 0.1556], ["O", 0.9272, 0.7169, 0.8306], ["O", 0.3783, 0.2453, 0.7205], ["O", 0.3427, 0.7654, 0.2802], ["La", 0.6976, 0.9899, 0.5431], ["Al", 0.5388, 0.7082, 0.6013], ["O", 0.6235, 0.8798, 0.9656], ["La", 0.0126, 0.9906, 0.6333], ["La", 0.8731, 0.3804, 0.9233], ["Al", 0.9306, 0.0845, 0.9209], ["O", 0.1947, 0.6907, 0.0061], ["O", 0.5101, 0.6628, 0.4552], ["La", 0.4811, 0.9426, 0.8262], ["La", 0.1474, 0.4155, 0.5387], ["O", 0.096, 0.5855, 0.1941], ["Al", 0.6868, 0.1295, 0.8483], ["O", 0.0837, 0.7775, 0.281], ["O", 0.8025, 0.2318, 0.2845], ["La", 0.8879, 0.6581, 0.6348], ["La", 0.1421, 0.5626, 0.8582], ["O", 0.36, 0.0265, 0.6608], ["O", 0.1718, 0.6097, 0.4375], ["O", 0.0834, 0.3841, 0.7361], ["La", 0.5533, 0.4679, 0.4915], ["Al", 0.6895, 0.7951, 0.0741], ["O", 0.6218, 0.2506, 0.4733], ["O", 0.6647, 0.0204, 0.7455], ["Al", 0.0977, 0.4366, 0.153], ["O", 0.3927, 0.5766, 0.1176], ["O", 0.8924, 0.0349, 0.4754], ["Al", 0.8224, 0.3551, 0.1942], ["Al", 0.8568, 0.4897, 0.4011], ["La", 0.6187, 0.0568, 0.1072], ["Al", 0.9121, 0.6752, 0.9766], ["Al", 0.066, 0.6374, 0.3323], ["Al", 0.9306, 0.9232, 0.1277], ["O", 0.953, 0.3786, 0.4497], ["O", 0.9768, 0.54, 0.9788], ["O", 0.5087, 0.4473, 0.2792], ["La", 0.7864, 0.8637, 0.8258], ["Al", 0.6654, 0.5391, 0.7518], ["O", 0.1668, 0.1357, 0.2324], ["O", 0.4356, 0.354, 0.0635], ["La", 0.8896, 0.8413, 0.3805], ["O", 0.7031, 0.8283, 0.4349], ["O", 0.0013, 0.2152, 0.897], ["O", 0.742, 0.3762, 0.0664], ["O", 0.7194, 0.2677, 0.8062], ["Al", 0.3344, 0.466, 0.0315], ["O", 0.5903, 0.2301, 0.2098], ["O", 0.3769, 0.2385, 0.2986], ["O", 0.1901, 0.4222, 0.033], ["O", 0.3154, 0.0559, 0.891], ["La", 0.5068, 0.3285, 0.8456], ["O", 0.8338, 0.865, 0.6366], ["O", 0.6015, 0.4181, 0.6802], ["La", 0.7884, 0.3237, 0.6174], ["La", 0.3933, 0.202, 0.5087], ["O", 0.1984, 0.8908, 0.1197], ["O", 0.8117, 0.4941, 0.76], ["O", 0.0302, 0.8019, 0.5297], ["O", 0.9318, 0.6222, 0.397], ["O", 0.9371, 0.1955, 0.6598]]}, "structure_after_r2scan": {"lattice_angstrom": [[11.874, -0.234, -0.035], [-0.234, 11.277, 0.011], [-0.035, 0.011, 11.743]], "sites_fractional": [["O", 0.9651, 0.9742, 0.2676], ["Al", 0.3798, 0.9179, 0.56], ["Al", 0.2847, 0.118, 0.7517], ["La", 0.5392, 0.8507, 0.3204], ["Al", 0.4423, 0.6117, 0.831], ["O", 0.1943, 0.2138, 0.4528], ["O", 0.5543, 0.1296, 0.9182], ["Al", 0.6652, 0.1897, 0.3334], ["O", 0.4417, 0.7523, 0.8929], ["O", 0.4186, 0.6281, 0.6881], ["Al", 0.1591, 0.7197, 0.5527], ["O", 0.9855, 0.0205, 0.0406], ["O", 0.2686, 0.821, 0.5308], ["Al", 0.4714, 0.3141, 0.206], ["O", 0.7782, 0.8993, 0.1427], ["O", 0.7983, 0.5016, 0.5301], ["O", 0.9081, 0.9811, 0.8179], ["O", 0.7793, 0.4586, 0.3031], ["O", 0.7632, 0.6853, 0.9987], ["Al", 0.1122, 0.7483, 0.1261], ["O", 0.3509, 0.4099, 0.4812], ["O", 0.5701, 0.5302, 0.8652], ["Al", 0.231, 0.2525, 0.3103], ["O", 0.7888, 0.1358, 0.9541], ["O", 0.6437, 0.0374, 0.3449], ["O", 0.3463, 0.5024, 0.8914], ["O", 0.1129, 0.622, 0.6618], ["La", 0.2325, 0.931, 0.3228], ["O", 0.5915, 0.7233, 0.1536], ["O", 0.9704, 0.7757, 0.0812], ["O", 0.1839, 0.3937, 0.2812], ["La", 0.6023, 0.5316, 0.0927], ["La", 0.3696, 0.7782, 0.0778], ["La", 0.3498, 0.5637, 0.3326], ["O", 0.5097, 0.857, 0.6008], ["O", 0.398, 0.0017, 0.4351], ["O", 0.6514, 0.6729, 0.6773], ["O", 0.1419, 0.1289, 0.7236], ["La", 0.1751, 0.0873, 0.0395], ["O", 0.4846, 0.9471, 0.1453], ["Al", 0.0543, 0.2419, 0.7685], ["La", 0.9774, 0.1711, 0.3399], ["O", 0.9682, 0.3553, 0.1726], ["O", 0.9253, 0.7219, 0.8307], ["O", 0.3647, 0.2463, 0.7097], ["O", 0.3488, 0.7712, 0.2828], ["La", 0.6949, 0.9773, 0.5371], ["Al", 0.5185, 0.6995, 0.603], ["O", 0.6404, 0.8924, 0.9585], ["La", 0.9909, 0.9936, 0.6442], ["La", 0.8603, 0.3688, 0.9196], ["Al", 0.9225, 0.0853, 0.9245], ["O", 0.1871, 0.6968, 0.0057], ["O", 0.506, 0.651, 0.4579], ["La", 0.4761, 0.9492, 0.8329], ["La", 0.1604, 0.4072, 0.5434], ["O", 0.0994, 0.5878, 0.1926], ["Al", 0.6851, 0.1327, 0.8463], ["O", 0.0913, 0.783, 0.2842], ["O", 0.799, 0.219, 0.2686], ["La", 0.91, 0.6499, 0.6452], ["La", 0.1434, 0.5606, 0.8626], ["O", 0.3561, 0.0138, 0.672], ["O", 0.175, 0.6081, 0.4409], ["O", 0.1043, 0.3851, 0.7421], ["La", 0.6124, 0.4833, 0.4498], ["Al", 0.6907, 0.7983, 0.0668], ["O", 0.6323, 0.2551, 0.4649], ["O", 0.6635, 0.0223, 0.7421], ["Al", 0.1, 0.4338, 0.1604], ["O", 0.3829, 0.5724, 0.1237], ["O", 0.887, 0.0514, 0.4854], ["Al", 0.8219, 0.3589, 0.1985], ["Al", 0.882, 0.4786, 0.4099], ["La", 0.636, 0.0638, 0.1029], ["Al", 0.9103, 0.6748, 0.9738], ["Al", 0.0787, 0.6372, 0.3311], ["Al", 0.9256, 0.9178, 0.1335], ["O", 0.9692, 0.3641, 0.4523], ["O", 0.9706, 0.5357, 0.969], ["O", 0.5191, 0.4514, 0.2685], ["La", 0.7603, 0.8345, 0.8081], ["Al", 0.6582, 0.53, 0.7394], ["O", 0.164, 0.1379, 0.2307], ["O", 0.4354, 0.3511, 0.061], ["La", 0.8956, 0.8321, 0.3913], ["O", 0.7078, 0.8178, 0.4203], ["O", 0.0179, 0.2107, 0.912], ["O", 0.7475, 0.3933, 0.0734], ["O", 0.6915, 0.2785, 0.7999], ["Al", 0.3291, 0.4583, 0.0365], ["O", 0.5876, 0.229, 0.2116], ["O", 0.3745, 0.2436, 0.2943], ["O", 0.1875, 0.4108, 0.0417], ["O", 0.31, 0.0694, 0.8918], ["La", 0.4909, 0.3207, 0.8384], ["O", 0.8334, 0.8504, 0.6228], ["O", 0.5947, 0.4223, 0.6482], ["La", 0.7798, 0.3123, 0.6218], ["La", 0.4068, 0.2199, 0.5051], ["O", 0.1993, 0.8978, 0.1221], ["O", 0.8008, 0.4929, 0.7627], ["O", 0.0403, 0.8103, 0.5379], ["O", 0.948, 0.6181, 0.3947], ["O", 0.9243, 0.2128, 0.7007]]}, "notes_on_the_results": {"known_limit": "Against 12 measured cases on GaN and SiC, ten of this method's conduction edges were within about 0.8 eV, as often high as low. MgO's was about 3 eV too low, and that of an oxide of Al and Ti 1.5 eV too high. So a change in the barrier for electrons between insulators was no better than predicting none. "}, "run_times": ["r²SCAN and HSE06 on the channel's crystal in our DFT code (8 atoms): 8 s on 16 vCPUs (Intel Xeon).", "melt, quench and vibrations of the glass with PET-MAD, 6 runs (105 atoms): 854 to 948 s each on 4 vCPUs (Intel Xeon).", "r²SCAN relaxation of the glass in our DFT code, 6 runs (105 atoms): 147 to 746 s each on 16 vCPUs (AMD EPYC, Intel Xeon).", "levels of the glass in our DFT code, once with HSE06 and twice with dielectric-dependent PBE0, 6 runs (105 atoms): 318 to 396 s each on 16 vCPUs (AMD EPYC, Intel Xeon).", "melt and quench of the insulator on the channel with PET-MAD, 10 runs (280 atoms): 1,073 to 2,052 s each on 16 vCPUs (AMD EPYC, Intel Xeon).", "r²SCAN relaxation of the stack in our DFT code, 10 runs (376 atoms): 181 to 873 s each on 16 vCPUs (AMD EPYC, Intel Xeon)."]}